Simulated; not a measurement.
{"formula": "Ca4Al6O12S", "space_group": "I-43m", "property": "band gap under pressure", "method": {"name": "r²SCAN, from cells of slightly less and more volume with the shape and atoms relaxed, at 0 K", "program": "dft", "known_error": "In our tests of r²SCAN on nine mostly stiff crystals without moments, the gap's dE/d ln V was on average 1.0 eV from the measured one and its dE/dP 7 meV per GPa, though a soft crystal's error per GPa can be many times that."}, "notes": ["The remaining notes are on the crystal's structure and ground state.", "The gap in r²SCAN is typically 20 to 30% too narrow, by our tests."], "structure": {"cell": {"a": 9.023}, "sites": [["Ca", "8c", 0.1777, 0.1777, 0.1777], ["Al", "12d", 0.25, 0.5, 0], ["O", "24g", 0.1461, 0.1461, 0.4253], ["S", "2a", 0, 0, 0]], "relaxed_in": "r²SCAN", "starting_structure": "a calculated one from the Materials Project"}, "values": {"gap_slope_with_pressure_meV_per_GPa": 63.9, "gap_slope_with_log_volume_eV": -6.11, "least_direct_gap_slope_with_log_volume_eV": -6.11, "hydrostatic_bulk_modulus_GPa": 95.6}, "ground_state": {"method": "r²SCAN", "program": "dft", "energy_above_hull_meV_per_atom": 11, "band_gap_eV": 4.25, "magnetic_order": "none"}, "notes_on_the_results": {"notes": ["With 2% less and more volume (steps of 0.02 in ln V), and the shape and atoms relaxed, the pressure changes by +1.99 and −1.84 GPa, which is a bulk modulus of 95.6 GPa.", "The r²SCAN gap changes by +120 meV when squeezed and by −124 meV when stretched, so dE/d ln V is −6.11 eV and dE/dP is 63.9 meV per GPa.", "The gap stays direct, so the least direct gap has nearly the same slope."]}, "run_times": {"this_property": ["r²SCAN relaxation in a fixed cell, 3 runs (23 atoms, 5×5×5 k-mesh): from 10 s to 12 s (both of those: 4 steps) on 16 vCPUs, summing to 33 s.", "r²SCAN single point with band energies, 3 runs (23 atoms, 3×3×3 k-mesh, bands at 8 k-points): 8 s each on 4 vCPUs (AMD EPYC), summing to 24 s.", "Together these used 10 vCPU-minutes."]}}